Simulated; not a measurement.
{"formula": "BaFe2Nb2(PO4)6", "space_group": "R3", "property": "Bader charges", "method": {"name": "r²SCAN+U (U = 2.5 eV on Fe), with Bader's analysis of the density", "program": "our DFT code", "known_error": "In our tests on over 100 crystals, our DFT code's and VASP's mean charges of an element differed by 0.01 e in the median, and by about 0.3 e at most, in perchlorates, where our DFT code's match a calculation with all the electrons."}, "notes": ["Sites are numbered by element in the order of the structure's list, and are given only where an element's atoms differ by 0.05 e or more.", "A Bader charge is not an oxidation state: in a salt it's usually smaller, and in an alloy it also counts how the atoms share the space.", "Our own script averages the atoms' charges, and gives any maximum of the density on a bond between two like atoms of a non-metal or metalloid to those atoms.", "The remaining notes are on the crystal's structure and ground state.", "In our tests on oxides, the gap in r²SCAN with a U missed measured ones by 0.5 eV on average, and was about as often too wide as too narrow.", "r²SCAN+U can choose the wrong magnetic order, or give one to a crystal that really has none."], "caution": "The crystal's structure or ground state is in some doubt; see the notes after the results.", "values": {"mean_charges_e": {"Ba": 1.7, "Fe": 2.1, "Nb": 3.01, "P": 3.9, "O": -1.47}, "charges_of_unlike_sites_e": {"O1": -1.46, "O2": -1.41, "O3": -1.5, "O4": -1.52, "O5": -1.5, "O6": -1.53, "O7": -1.41, "O8": -1.45}, "mean_basin_volumes_Å3": {"Ba": 24.9, "Fe": 7.4, "Nb": 8.9, "P": 2.8, "O": 15.9}}, "structure": {"cell": {"a": 8.392, "c": 23.527}, "sites": [["Ba", "3a", 0, 0, -0.0006], ["Fe", "3a", 0, 0, 0.1477], ["Fe", "3a", 0, 0, 0.6463], ["Nb", "3a", 0, 0, 0.3474], ["Nb", "3a", 0, 0, 0.8472], ["P", "9b", 0.0068, 0.2898, 0.7444], ["P", "9b", 0.0068, 0.721, 0.2462], ["O", "9b", -0.0014, 0.8151, 0.9012], ["O", "9b", 0.0684, 0.2184, 0.3933], ["O", "9b", 0.0314, 0.8255, 0.1922], ["O", "9b", 0.0841, 0.2271, 0.6969], ["O", "9b", 0.1807, 0.73, 0.2657], ["O", "9b", 0.136, 0.4913, 0.7573], ["O", "9b", 0.1587, 0.4658, 0.4662], ["O", "9b", 0.1914, 0.7422, 0.9626]], "relaxed_in": "r²SCAN+U (U = 2.5 eV on Fe)", "starting_structure": "a calculated one from the Materials Project"}, "ground_state": {"method": "r²SCAN+U", "program": "our DFT code", "energy_above_hull_meV_per_atom": 17, "magnetic_order": "ferrimagnetic"}, "notes_on_the_results": {"notes": ["The basins leave out 5% of the cell, where the density is under 0.001 electrons per bohr³.", "The remaining notes are on the crystal's structure and ground state.", "The crystal lies 17 meV per atom above another structure of this formula, one from the Materials Project in space group P2_1/c.", "Its opposed Fe moments are equal, as in an antiferromagnet, and it counts as ferrimagnetic only because no symmetry relates their sites."]}, "run_times": {"this_property": ["Our DFT code, r²SCAN+U single point with Bader charges (35 atoms, 98 k-points, spin-polarised): 76 s on 16 vCPUs (AMD EPYC)."]}}